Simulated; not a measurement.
{"formula": "Cr2Se2IBr", "space_group": "Pmm2", "property": "refractive index and optical absorption", "method": {"name": "r²SCAN+rVV10 by independent particles, moved to HSE06's gap, without excitons, local fields, phonons or spin–orbit coupling", "program": "dft", "known_error": "We have no test on magnets, and in our tests on 54 other crystals with direct gaps over 1.2 eV, it missed the refractive index measured below the gap by 3% on average."}, "notes": ["Spin–orbit coupling, which is left out, may change the gap and this spectrum.", "HSE06 can hold up moments and open a false gap in a compound that is really a metal, as many with one d electron or a mixed valence are.", "The onsets share the error of HSE06's gap. In our tests on 44 magnetic insulators of 3d metals, HSE06 missed the measured gap, mostly an edge of absorption, by 0.7 eV on average, and was usually too wide.", "Coordinates of k are in the reciprocal axes of the conventional cell.", "The remaining notes are on the crystal's structure and ground state.", "The ground state's two gaps alone don't show whether spin–orbit coupling has inverted the bands.", "Without a U, the gap in r²SCAN+rVV10 of a compound with moments on an open d shell can be several times too narrow.", "With spin–orbit coupling a gap in r²SCAN+rVV10 is usually too narrow, unless the bands are inverted, so it needn't be nearer the real one than the gap without.", "r²SCAN+rVV10 can choose the wrong magnetic order, or give one to a crystal that really has none."], "caution": "Some of these results are doubtful; see the notes after them.", "structure": {"cell": {"a": 3.696, "b": 5.013, "c": 8.259}, "sites": [["Cr", "1a", 0, 0, 0], ["Cr", "1d", 0.5, 0.5, 0.2571], ["Se", "1b", 0, 0.5, 0.0497], ["Se", "1c", 0.5, 0, 0.2077], ["I", "1b", 0, 0.5, 0.4948], ["Br", "1c", 0.5, 0, 0.7902]], "relaxed_in": "r²SCAN+rVV10", "starting_structure": "a calculated one, made by putting other elements into a structure from the Materials Project or the Crystallography Open Database and relaxing it with the learned potential PET-OMat"}, "values": {"refractive_index_at_long_wavelengths": 3.01, "electronic_permittivity": 9.23, "refractive_index_at_589_nm": 2.73, "refractive_index_at_589_nm_by_polarisation": {"along a": 3.27, "along b": 1.94, "along c": 2.97}, "birefringence_at_long_wavelengths": 0.969, "birefringence_at_589_nm": 1.338, "abbe_number": null, "onset_of_direct_absorption_at_1_per_μm_eV": 1.05, "onset_above_band_gap_eV": 0.09, "onset_of_direct_absorption_at_10_per_μm_eV": 1.3, "direct_absorption_at_589_nm_per_μm": 11, "efficiency_of_an_ideal_solar_cell_0.5_μm_thick_by_direct_absorption_percent": 27.9}, "ground_state": {"method": "r²SCAN+rVV10", "program": "dft", "energy_above_hull_meV_per_atom": 11, "magnetic_order": "ferromagnetic", "kind_of_order_is_decided_in_this_method": false}, "notes_on_the_results": {"notes": ["Every transition is moved up by 0.54 eV, which makes the least direct gap 1.05 eV, as in HSE06. The band gap in HSE06 is 0.96 eV, and without phonons nothing is absorbed between the two.", "The transition across r²SCAN+rVV10's least direct gap, at a point near k = (0, 0, 0.27), is weak: its Kane energy 2|p|²/m is 0.51 eV, as a mean over polarisations (0.00 along a, 1.5 along b and 0.00 along c). The first transition at that point whose mean Kane energy is 1 eV or more lies 0.22 eV higher.", "Some polarisation reaches 1 per μm at 1.05 eV, and at 1.48 eV all of them do, a spread of 0.44 eV. By axis, it is first reached at 1.25 eV along a, 1.05 eV along b and 1.48 eV along c.", "Up to 8 eV, the mean ε₂, smoothed by 0.1 eV, has peaks of 5.9 at 1.4 eV and 8.2 at 4.2 eV.", "Light of 589 nm lies above the direct gap, so the index there is the real part of a complex one, which we haven't tested and which can change fast with the wavelength. The mean index rises by 0.3694 from 656 to 486 nm, for an Abbe number of 4.7, which doesn't count, since the crystal absorbs at or near those wavelengths.", "The mean indices, the absorption, its onsets and the efficiency are from n and k averaged over the three principal polarisations, whose permittivities are the eigenvalues of the complex tensor. The electronic permittivity is the mean of those eigenvalues in the static limit, and so needn't be the mean index squared. At 589 nm the three polarisations have indices of 1.94, 2.97 and 3.27, and coefficients 4πk/λ of 27, 1.9 and 2.9 per μm. Where the polarisations differ much, a real film or powder can be far from their mean, depending on its grains' size and orientation.", "Sunlight (AM1.5G) offers 50.5 mA/cm² above the band gap of 0.96 eV, of which a film 500 nm thick on a mirror, with no reflection at its front, absorbs 45.3 by direct transitions. With only the radiative loss of a perfect absorber with that gap, a film's efficiency would be 27.9%. That is as uncertain as the absorption near the edge.", "The shift exceeds the gap that it corrects, so the strength of the absorption near the edge is uncertain. Where that absorption is strong, the index is uncertain too, even at long wavelengths. In a magnet one shift for all transitions is crude, and those within an ion's own shell, which colour many such crystals, are missing. Local fields would lower the index and the absorption most for light polarised perpendicular to its layers. In our tests on four layered semiconductors, that index less the one within the layers was 0.2 to 0.6 too high, so a large birefringence may be half the real one, and a small one many times too small or of the wrong sign. If p, d or f levels of I form a band edge, spin–orbit coupling mixes them, which can brighten a weak or forbidden transition, though not one that parity forbids, and can shrink the spread between polarisations.", "The remaining notes are on the crystal's structure and ground state.", "The magnetic order is undecided, since the lowest states are too close to rank with confidence.", "The gap depends on the order: in r²SCAN+rVV10 and on the same k-points, another state, with opposed spins and no net moment, has a gap that is 0.10 eV wider."]}, "run_times": {"this_property": ["HSE06 single point with band energies, 2 runs (6 atoms, 64 k-points, bands at 2 k-points, spin-polarised): 43 to 51 s each on 16 vCPUs (Intel Xeon).", "PBEsol+U single point, 6 runs (6 atoms, 16 k-points, spin-polarised): 6 to 10 s each on 4 vCPUs (Intel Xeon), summing to 54 s.", "PBEsol+U search for the lowest filling of the orbitals (6 atoms, 16 k-points, spin-polarised, light settings): 12 s on 4 vCPUs (Intel Xeon).", "r²SCAN+rVV10 single point with independent-particle optics (6 atoms, 280 k-points, 140-point k-mesh for the optics, 84 bands, k·p interpolation between the k-points, spin-polarised): 75 s on 4 vCPUs (Intel Xeon).", "r²SCAN+rVV10 single point with independent-particle optics (6 atoms, 280 k-points, 1 k-point for the optics, 20 empty bands, spin-polarised): 1.9 min on 4 vCPUs (Intel Xeon).", "Together these used 42 vCPU-minutes."]}}